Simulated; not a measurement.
{"formula": "RbEuO2", "space_group": "R-3m", "property": "refractive index and optical absorption", "method": {"name": "r²SCAN by independent particles, moved to HSE06's gap, without excitons, local fields, phonons or spin–orbit coupling", "program": "dft", "known_error": "We have no test on magnets, and in our tests on 54 other crystals with direct gaps over 1.2 eV, it missed the refractive index measured below the gap by 3% on average."}, "notes": ["Spin–orbit coupling, which is left out, splits a partly filled f shell, and may change the gap and this spectrum markedly.", "The onsets share the error of HSE06's gap. We have no test on trivalent europium, whose empty 4f level may set the gap, and in our tests on three chalcogenides of divalent europium, whose gaps start from 4f levels, HSE06 was 1 to 1.5 eV narrower than the measured gap.", "Coordinates of k are in the reciprocal axes of the conventional cell.", "The remaining notes are on the crystal's structure and ground state.", "r²SCAN puts Eu's filled 4f levels too high, which narrows the gap of a compound of divalent Eu or closes it, and its volume can be 5% too small. It also binds trivalent Eu too weakly, by about 0.6 eV for each Eu atom beyond its usual error, in our test against measurement.", "Beside the open 4f shell of trivalent Ce, Eu or Yb, the gap in r²SCAN usually opens at the 4f levels, and was 4 to 8 times too narrow in our tests on five oxides.", "r²SCAN can choose the wrong magnetic order, or give one to a crystal that really has none."], "caution": "Some of these results are doubtful; see the notes after them.", "values": {"refractive_index_at_long_wavelengths": 1.83, "electronic_permittivity": 3.37, "refractive_index_at_589_nm": 1.87, "refractive_index_at_589_nm_by_polarisation": {"across c": 1.92, "along c": 1.78}, "birefringence_at_long_wavelengths": 0.116, "birefringence_at_589_nm": 0.139, "abbe_number": 26, "onset_of_direct_absorption_at_1_per_μm_eV": 3.63, "onset_above_band_gap_eV": 0.45, "onset_of_direct_absorption_at_10_per_μm_eV": 3.87, "direct_absorption_at_589_nm_per_μm": 0, "efficiency_of_an_ideal_solar_cell_0.5_μm_thick_by_direct_absorption_percent": 0.6}, "structure": {"cell": {"a": 3.581, "c": 19.412}, "sites": [["Rb", "3a", 0, 0, 0], ["Eu", "3b", 0, 0, 0.5], ["O", "6c", 0, 0, 0.2258]], "relaxed_in": "r²SCAN", "starting_structure": "a measured one from the Crystallography Open Database"}, "ground_state": {"method": "r²SCAN", "program": "dft", "energy_above_hull_meV_per_atom": 0, "magnetic_order": "ferromagnetic", "kind_of_order_is_decided_in_this_method": false}, "notes_on_the_results": {"notes": ["Every transition is moved up by 3.00 eV, which makes the least direct gap 3.56 eV, as in HSE06. The band gap in HSE06 is 3.18 eV, and without phonons nothing is absorbed between the two.", "The transition across r²SCAN's least direct gap, at the zone-boundary point k = (0, 0, 1.5), is forbidden or nearly so: its Kane energy 2|p|²/m is under 0.01 eV. No transition at that point up to 3.0 eV higher has a mean Kane energy of 1 eV.", "Some polarisation reaches 1 per μm at 3.61 eV, and at 3.77 eV all of them do, a spread of 0.16 eV. By axis, it is first reached at 3.61 eV across c and 3.70 eV along c. In between, the strongest absorption falls back to 1.0 per μm, at 3.69 eV.", "Up to 11 eV, the mean ε₂, smoothed, has 6 peaks, of which the lowest in energy and the most prominent are 2.6 at 4.0 eV, 0.54 at 4.6 eV, 1.9 at 6.6 eV and 2.8 at 10.0 eV.", "Sunlight (AM1.5G) offers 1.1 mA/cm² above the band gap of 3.18 eV, of which a film 500 nm thick on a mirror, with no reflection at its front, absorbs 0.2 by direct transitions. With only the radiative loss of a perfect absorber with that gap, a film's efficiency would be 0.6%. With so indirect a gap a real film also absorbs with a phonon's help, as silicon does, and could be far more efficient. That is as uncertain as the absorption near the edge.", "The shift exceeds the gap that it corrects, so the strength of the absorption near the edge is uncertain. Where that absorption is strong, the index is uncertain too, even at long wavelengths. In a magnet one shift for all transitions is crude, and those within an ion's own shell, which colour many such crystals, are missing. r²SCAN misplaces the f levels of Eu, so the transitions from or to them are unreliable.", "The remaining notes are on the crystal's structure and ground state.", "Its Eu has a moment of about 6 μB, which marks it as trivalent, or nearly so. The real trivalent ion has no moment in its ground state, since its orbital moment, which is left out here, cancels its spin. r²SCAN also puts its one empty majority-spin 4f level at or just above the Fermi level, which closes any real gap or makes it far too narrow.", "The magnetic order is undecided, since the lowest states are too close to rank with confidence."]}, "run_times": {"this_property": ["HSE06 single point with band energies (4 atoms, 108 k-points, bands at 6 k-points, spin-polarised): 12 s on 16 vCPUs (AMD EPYC).", "r²SCAN single point with independent-particle optics, 2 runs (4 atoms, 578 k-points, spin-polarised): 30 s (1 k-point for the optics, 19 empty bands) and 7.1 min (28 empty bands) on 4 vCPUs (AMD EPYC).", "Together these used 34 vCPU-minutes."]}}